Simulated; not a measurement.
{"formula": "ZnGa2TeS3", "space_group": "P1", "property": "surface energy and band edges", "of": {"face": "(0 1 -1)", "terminations": ["S, with Ga at 0.48 Å beneath it as cut", "S, with Zn at 0.57 Å beneath it as cut"]}, "method": {"name": "r²SCAN on a slab", "program": "dft"}, "notes": ["The cut breaks 3.0 Ga–S (2.31 Å) and 3.0 Zn–S (2.35 Å) bonds per nm², for the two new faces together.", "The slab's two sides differ, so its energy and stress are their means, and any pair of numbers is in the order of the terminations.", "The slab is bare and stoichiometric. A learned potential (PET-OMat) chose its cut.", "The values leave out spin–orbit coupling.", "The remaining notes are on the crystal's structure and ground state.", "The gap in r²SCAN is typically 20 to 30% too narrow, by our tests."], "caution": "Some of these results are doubtful; see the notes after them.", "structure": {"cell": {"a": 5.481, "b": 5.557, "c": 6.489, "alpha": 112.6, "beta": 112.85, "gamma": 92.03}, "sites": [["Zn", "1a", 0, 0, 0], ["Ga", "1a", 0.5234, 0.4839, 0.0059], ["Ga", "1a", 0.7853, 0.2654, 0.5238], ["Te", "1a", 0.3832, 0.8587, 0.2974], ["S", "1a", 0.1449, 0.1357, 0.7565], ["S", "1a", 0.6459, 0.6112, 0.7554], ["S", "1a", 0.8855, 0.3678, 0.2513]], "relaxed_in": "r²SCAN", "starting_structure": "a calculated one from the Open Quantum Materials Database", "slab": {"atoms": 35, "thickness_A": 24.3, "surface_cell": {"a": 5.48, "b": 6.73, "gamma": 66.2}}}, "values": {"mean_surface_energy_J_per_m2": null, "ionisation_energy_eV": null, "electron_affinity_eV": null}, "ground_state": {"method": "r²SCAN", "program": "dft", "energy_above_hull_meV_per_atom": 31, "magnetic_order": "none"}, "notes_on_the_results": {"notes": ["As cut, the slab has an electric field inside, from a polar cut or from charge that passes between its sides, and it wasn't relaxed. Another termination of this face needn't have one. Such a field tilts a slab's levels, and makes its energy depend on its thickness. So its figures are unreliable, and none is given as a value."], "on_the_method": {"known_error": "None applies, since it gives no value."}}, "run_times": {"this_property": ["The learned potential PET-OMat, first guess at the structure, which DFT may not use (7 atoms): 10 s on 4 vCPUs (AMD EPYC).", "The learned potential PET-OMat, screening and relaxations of candidate slabs, 6 runs (at most 128 atoms): from 46 s (1 face) to 4.4 min (14 faces) on 16 vCPUs, summing to 9.2 min.", "r²SCAN single point, 27 runs: from 11 s (42 atoms, 6 k-points, cell with vacuum) to 5.3 min (42 atoms, 81 k-points, cell with vacuum) on 16 vCPUs, summing to 39 min.", "r²SCAN single point, 6 runs: from 12 s (7 atoms, 60 k-points) to 25 s (14 atoms, 40 k-points) on 4 vCPUs (Intel Xeon), summing to 92 s.", "r²SCAN relaxation in a fixed cell, 2 runs (6 k-points, cell with vacuum, 6 steps): 47 s (42 atoms) and 89 s (56 atoms) on 16 vCPUs (Intel Xeon).", "r²SCAN single point with band energies (56 atoms, 8 k-points, bands at 22 k-points, cell with vacuum): 2.1 min on 16 vCPUs (Intel Xeon).", "r²SCAN single point with band energies, 2 runs (7 atoms, bands at 1 k-point): 11 s (48 k-points) and 13 s (64 k-points) on 4 vCPUs (Intel Xeon).", "HSE06 single point with band energies (7 atoms, 64 k-points, bands at 2 k-points): 24 s on 16 vCPUs (AMD EPYC).", "HSE06 single point (42 atoms, 6 k-points, cell with vacuum): 92 s on 16 vCPUs (AMD EPYC).", "Together these used 15 vCPU-hours.", "These runs were for 9 cuts of its faces together."]}}